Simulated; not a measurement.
{"film": "amorphous In–Ga–Zn oxide (In:Ga:Zn = 5:1:6)", "defect": "one added H", "method": "Plane-wave PAW DFT in VASP 6.6.1, with the potentials In_d, Ga_d_GW, Zn, O and H, at 450 eV, in a periodic amorphous cell of about 72 metal atoms, made self-consistent at the one k-point (¼, ¼, ¼). Each run begins with a rough one in PBEsol, which in a charged cell gives a BRMIX warning, as it starts from neutral atoms. Every run is a single point at a structure that r²SCAN relaxed in our DFT code, in a cell that a learned potential had quenched. A defect's structure is a minimum from a search about one site. It needn't be the lowest there, nor its charge the stable one. The cell has one defect for about 100 O, and a uniform background cancels any charge. Its O are matched to the perfect film's by the least movement, which also names any vacant site, and a distance from the defect is from the nearest of that site and its H. r²SCAN and LAK are meta-GGAs, and HSE06 is a screened hybrid. A shift is a core electron's binding energy, as XPS sees it, less its element's mean in the perfect cell. An initial-state shift has no hole, and is that of the depth of r²SCAN's 1s level, for the metals too. A shift with the hole comes from the cost in total energy of taking an electron from one atom's O 1s, In 3d, Ga 2p or Zn 2p shell and out of the cell, while the valence electrons relax, without spin, and the atoms and the other core electrons are held. That cost less the 1s level's depth is set against its mean over eight O, or two atoms of that metal, drawn at random from the perfect cell, and the difference is added to the initial-state shift. A defect's cell is aligned with the perfect one on the levels of the half of the atoms that lie furthest from the defect. The atoms described are any hydroxyl's O, the nearest metal to any H on metal and, where electrons are trapped, the nearby metal or pair of metals whose spheres gain most s electrons in r²SCAN. Beside an H, those must also match the metals that hold the electrons in our DFT code. If that leaves no O or no metal, the most changed one is added, which is that within 4 Å whose 1s level the defect moves most, up or down. In, Ga and Zn count as bonded to O within 2.65, 2.35 and 2.5 Å, and to H within 2.45, 2.2 and 2.25, and H to O within 1.3.", "film's_making": "The film is modelled by 7 cubic, periodic and stoichiometric cells of 162 atoms, with no surface and no hydrogen of their own. A learned potential cooled each from a melt, at 10 K/ps from 1,900 to 700 K, at no pressure. 1 more of this film's cells was dropped for beginning to crystallise. r²SCAN relaxed the cells to zero pressure, though a cube keeps a shear stress of about 1 GPa, and aged them: it put a vacancy (neutral, and +2) or a proton at each O, or a hydride beside each metal atom, relaxed, undid that and relaxed again, and kept any form that was over 0.04 eV lower with no O–O or metal–metal bond. A wider search can still find lower ones. A sputtered or ALD film isn't made so, and its structure may differ.", "known_errors": "An initial-state shift can have the wrong sign beside a defect: in our first 450 or so defects, r²SCAN's hole added 0.4 to 1.0 eV at a hydroxyl, and took 0.3 to 1.0 eV from a metal with trapped electrons, 0.2 ± 0.1 from a hydride's metal and 0.1 ± 0.2 from an O beside a vacancy. Beside a charged defect that was alone, with no free carriers, the shifts would be roughly 0.2 eV higher for each positive charge and lower for each negative one, which can be 100% of them, and that isn't added. The few drawn atoms leave the zero of the shifts with a hole unsure by about 0.04 eV, or 8% of a shift of 0.5 eV. In five defects' cells, a cutoff of 600 eV or four k-points moved r²SCAN's shifts by at most 0.01 eV, or 2% of their mean size. Between gases, such shifts were within about 5% of those of PySCF with all electrons, though each metal had only two or three gases. No larger cell was tried, and no second code has repeated a film.", "lab_check": "Against hydroxyls' measured O 1s shifts in eight crystalline hydroxides and oxyhydroxides, r²SCAN's were 14% (0.16 eV) off on average, mostly too small, which passes our bar of 25%. LAK's and HSE06's were 12% off. In amorphous InGaZnO₄, ZnGa₂O₄ and ZnAl₂O₄, seven separations of O 1s from a metal's line, less the same in that metal's own oxide, were 92% (0.23 eV) off in r²SCAN, which misses that bar, though the sources themselves scatter by 0.1 to 0.3 eV. The shifts of metal–metal bonds in GaSe and InSe had the right sign and were 33% too small, but are too few for a test. No shift at a vacancy or a hydride was checked.", "series": "XPS shifts: added H atoms in amorphous In–Ga–Zn oxide (In:Ga:Zn = 5:1:6)", "cell": {"name": "cell 4, site 115", "atoms_with_no_defect": "In30 Ga6 Zn36 O90", "side_Å": 12.75, "film's_density_g/cm³": 6.14}, "charge": "−1", "hydrogen_is": "H on metal", "atoms_within_4_Å_of_the_defect_or_described_below,_by_their_numbers_in_this_cell,_xyz_in_Å": "H 162: 0.00 0.00 0.00; Zn 67: -0.75 -0.99 -1.04; In 12: 1.28 1.58 0.19; O 158: 2.41 0.14 1.23; O 79: 0.63 2.07 -1.83; O 115: -0.06 -0.20 -2.87; O 142: -2.46 -0.23 -1.54; O 127: -0.14 2.57 1.41; Zn 65: -1.27 1.32 -2.37; Ga 32: 1.67 0.38 -2.55; O 91: -0.49 -2.84 -1.29; Zn 57: -3.12 0.85 -0.10; O 82: 1.91 -2.49 0.87; In 26: 1.59 -1.36 2.52; In 14: 3.12 -1.21 -0.29; O 101: 2.97 0.96 -1.27; O 138: -1.64 -2.35 1.84; O 84: -2.12 2.50 -0.93; O 124: 2.27 -1.45 -2.25; Ga 30: -1.49 3.38 0.52; O 97: 0.77 0.23 3.65; Zn 39: -1.15 -3.60 0.37; O 131: -3.19 0.77 1.92; Zn 41: -0.11 1.98 3.27", "about_this_form": ["This form came from a search for H on metal, which usually isn't the lowest at this charge: in r²SCAN a hydroxyl beside a metal–metal bond is often lower."], "atoms": [{"line": "O 1s of atom 138", "is": "the most changed O within 4 Å", "neighbours_(and_how_many_O_each_metal_has)": "Zn at 1.98 Å (4 O), Zn at 2.00 Å (4 O), In at 2.04 Å (4 O)", "from_the_defect_Å": 3.4, "in_the_perfect_film": "Zn at 2.07 Å (4 O), Zn at 2.10 Å (4 O), In at 2.11 Å (4 O), In at 2.24 Å (5 O)", "moved_from_there_Å": 0.25, "initial-state_shift_in_r²SCAN_eV": -0.19, "of_which_the_change_from_the_perfect_film_eV": -0.66, "shift_with_the_hole_eV": {"r²SCAN": -0.23, "LAK": -0.19, "HSE06": -0.22}}, {"line": "Zn 2p of atom 67", "is": "the nearest metal to an H on metal", "neighbours": "O at 1.88, 1.94 and 2.11 Å; H at 1.62 Å; nearest metal Zn at 2.72 Å", "from_the_defect_Å": 1.62, "in_the_perfect_film": "O at 1.90, 1.93, 1.93 and 2.11 Å; nearest metal Zn at 2.75 Å", "moved_from_there_Å": 0.04, "initial-state_shift_in_r²SCAN_eV": 0.47, "of_which_the_change_from_the_perfect_film_eV": 0.61, "shift_with_the_hole_eV": {"r²SCAN": 0.08, "LAK": 0.03, "HSE06": 0.06}}], "other_atoms_within_4_Å": {"columns": "the atom (and its neighbours), its distance from the defect in Å, its initial-state shift in r²SCAN, and the change in that from the perfect film, in eV", "rows": ["In 12 (5 O and 1 H, was 5 O) 2.04 -0.01 0.01", "O 158 (In3, was In2Zn) 2.71 -0.72 -0.56", "O 79 (In2GaZn) 2.83 0.01 -0.08", "O 115 (InGaZn2) 2.87 0.04 -0.03", "O 142 (Zn4) 2.91 -0.22 -0.06", "O 127 (InGaZn) 2.94 0.39 -0.05", "Zn 65 (5 O) 3.00 -0.07 -0.07", "Ga 32 (5 O) 3.08 -0.31 -0.11", "O 91 (InZn3) 3.16 -0.09 -0.06", "Zn 57 (4 O) 3.23 0.05 0.05", "O 82 (In2Zn) 3.26 -0.58 -0.53", "In 26 (5 O) 3.27 -0.16 -0.12", "In 14 (6 O, was 5 O) 3.36 -0.30 -0.19", "O 101 (In4Ga, was In3Ga) 3.37 -0.40 -0.48", "O 84 (GaZn3) 3.40 0.20 -0.08", "O 124 (In2GaZn) 3.51 0.05 -0.01", "Ga 30 (4 O) 3.73 0.23 0.03", "O 97 (InZn3) 3.74 0.12 -0.17", "Zn 39 (4 O) 3.80 -0.15 -0.34", "O 131 (InZn2) 3.80 0.34 0.05", "Zn 41 (4 O) 3.82 -0.11 0.04"]}, "initial-state_shifts_in_r²SCAN_of_the_cell's_90_O": {"mean_change_from_the_perfect_film_of_the_13_within_4_Å_eV": -0.21, "greatest_eV": {"here": 1.04, "at_the_same_sites_in_the_perfect_film": 1.01}, "number_over_+0.8_eV": {"here": 1, "at_the_same_sites_in_the_perfect_film": 1}}, "rough_addition_to_the_shifts_beside_the_defect_if_it_were_alone,_with_no_background_or_free_carriers,_as_a_point_charge_in_the_film's_calculated_static_permittivity_eV": -0.19, "mean_seconds_for_one_hole_on_16_vCPUs,_with_the_last_two_starting_from_r²SCAN's_orbitals": {"the start in PBEsol": 218, "r²SCAN": 345, "LAK": 434, "HSE06": 2376}, "run_times": ["r²SCAN ground state, with core levels and field gradients, in VASP, 2 runs (162 to 163 atoms): 558 to 976 s each on 16 vCPUs (AMD EPYC).", "single points with a core hole in r²SCAN, then LAK, then HSE06, in VASP, 2 runs (163 atoms): 3,372 to 3,376 s each on 16 vCPUs (AMD EPYC, Intel Xeon).", "LAK ground state, with core levels and field gradients, in VASP (163 atoms): 1,294 s on 16 vCPUs (Intel Xeon).", "HSE06 ground state, with core levels and field gradients, in VASP (163 atoms): 2,493 s on 16 vCPUs (Intel Xeon)."]}